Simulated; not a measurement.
{"formula": "IrV3Te8", "space_group": "C2/m", "property": "relaxed structure and formation energy", "method": {"name": "r²SCAN+rVV10", "program": "dft", "known_error": "On layered crystals in our tests, it missed measured formation enthalpies by 0.08 eV per atom and volumes by 1.9% on average. Its competing phases and elements may have used any of our builds. Put on one zero, their energies agreed within 0.13 meV per atom in nine of ten, but about one magnetic run in fifty ended in another state."}, "notes": ["A learned potential took the relaxation's first steps, and DFT finished it. No distortion of lower symmetry was looked for, except any that an order of spins or orbitals brings, so the crystal may be unstable against one.", "The values with spin–orbit coupling rest on a further run, with no atom moved and the spins started along c. All the others leave it out.", "The hull is built from a list of measured and predicted phases of these elements, in the same method. Most of those were relaxed by a learned potential and then loosely by DFT, which in a few left the potential's cell as it was.", "In our tests the cohesive energies of 22 transition metals missed by 0.4 eV per atom on average, and a compound carries its elements' errors in proportion.", "The states at the Fermi level are averaged over about 0.1 eV.", "A label such as V1 counts that element's sites, in the structure's order.", "The formation energy is relative to fcc Ir, bcc V and trigonal Te.", "Our list of phases has no other structure of this formula, so none was compared.", "r²SCAN+rVV10 can give a metal moments that are too large, or that the real one lacks, and can choose the wrong order."], "caution": "Some of these results are doubtful; see the notes after them.", "structure": {"cell": {"a": 12.324, "b": 7.448, "c": 14.155, "beta": 106.28}, "sites": [["Ir", "4i", 0.2249, 0, 0.2522], ["V", "4i", 0.2599, 0, 0.7504], ["V", "8j", 0.0176, 0.2196, 0.252], ["Te", "4i", 0.123, 0, 0.3945], ["Te", "4i", 0.1235, 0, 0.8768], ["Te", "4i", 0.3806, 0, 0.6256], ["Te", "4i", 0.3831, 0, 0.1516], ["Te", "8j", 0.1266, 0.2498, 0.1192], ["Te", "8j", 0.1327, 0.2595, 0.6367]], "relaxed_in": "r²SCAN+rVV10", "before_relaxation": {"source": "a calculated one from the Alexandria database", "space_group": "R-3m", "cell": {"a": 7.35, "c": 21.326}, "sites": [["Ir", "3a", 0, 0, 0], ["V", "9e", 0.5, 0, 0], ["Te", "6c", 0, 0, 0.253], ["Te", "18h", 0.1653, 0.8347, 0.0788]]}}, "values": {"formation_energy_eV_per_atom": -0.41, "energy_above_hull_meV_per_atom": 85, "cohesive_energy_eV_per_atom": 3.95, "band_gap_eV": 0.0, "states_at_fermi_level_per_eV_per_atom": 0.37, "unenhanced_sommerfeld_coefficient_mJ_per_K2_per_mol_of_atoms": 0.86, "density_g_per_cm3": 7.28, "volume_Å3_per_atom": 25.98, "magnetic_order": "antiferromagnetic", "kind_of_order_is_decided_in_this_method": true, "net_moment_μB_per_formula_unit": 0.0, "formation_energy_with_spin_orbit_eV_per_atom": -0.405, "band_gap_with_spin_orbit_eV": 0.0, "states_at_fermi_level_with_spin_orbit_per_eV_per_atom": 0.37, "dimensions_of_bonding": 2, "is_polar": false, "nearest_neighbours_Å": {"V–Te": 2.61, "Ir–Te": 2.66}, "neighbours": {"Ir": "6 Te at 2.66 to 2.72 Å and 2 V at 3.03 Å [IrTe₆ octahedron, angles 82 to 108°]", "V1": "6 Te at 2.61 to 2.78 Å [VTe₆ octahedron, angles 81 to 100°]", "V2": "6 Te at 2.61 to 2.79 Å, 1 Ir at 3.03 Å and 1 V at 3.27 Å [VTe₆ octahedron, angles 79 to 111°]", "Te1, Te4, Te5 and Te6": "2 V at 2.61 to 2.79 Å and 1 Ir at 2.66 to 2.72 Å", "Te2 and Te3": "3 V at 2.61 to 2.78 Å"}, "lowest_mixture_of_other_formulas": [{"formula": "VTe2", "space_group": "Pa-3", "share_of_atoms": 0.75, "formation_energy_eV_per_atom": -0.547, "structure_is_by_analogy": true}, {"formula": "IrTe2", "space_group": "C2/m", "share_of_atoms": 0.25, "formation_energy_eV_per_atom": -0.341, "structure_is_from": "the Materials Project"}], "energy_above_that_mixture_meV_per_atom": 85}, "notes_on_the_results": {"notes": ["The crystal's relaxation began in space group R-3m with 12 atoms in the primitive cell, and didn't keep that symmetry.", "Through its 6 Te, Ir shares edges with 6 V. Through its 6 Te, each V shares edges with 2 Ir and 4 V.", "The strongest bonds, judged by their lengths, form layers, and the shortest contact between those is Te–Te at 3.87 Å.", "Against the structure on which the magnetic orders were first compared, the lowest one's relaxation strains the crystal by up to 3.3% and shifts atoms by up to 0.34 Å."]}, "run_times": {"relaxation_and_ground_state": ["The learned potential PET-OMat, first guess at the structure, which DFT may not use (12 atoms): 10 s on 4 vCPUs (AMD EPYC).", "r²SCAN+rVV10 single point, 2 runs (12 atoms): 10 s (162 k-points, light settings) and 15 s (32 k-points, spin-polarised) on 4 vCPUs (AMD EPYC).", "r²SCAN+rVV10 single point, 13 runs (spin-polarised, light settings): from 9 s (12 atoms, 162 k-points) to 2.8 min (48 atoms, 64 k-points) on 16 vCPUs (AMD EPYC), summing to 12 min.", "r²SCAN+rVV10 relaxation, 8 runs (spin-polarised): from 28 s (12 atoms, 5×5×5 k-mesh, 8 steps) to 6.2 min (48 atoms, 36 k-points, 12 steps) on 16 vCPUs, summing to 20 min.", "r²SCAN+rVV10 single point with band energies (48 atoms, 100 k-points, bands at 85 k-points, spin-polarised): 5.4 min on 16 vCPUs (AMD EPYC).", "r²SCAN+rVV10 single point with density of states (48 atoms, 16 k-points, 128-point k-mesh for the density of states, spin-polarised): 91 s on 16 vCPUs (AMD EPYC).", "r²SCAN+rVV10+SOC single point with density of states (48 atoms, 16 k-points, 128-point k-mesh for the density of states): 7.2 min on 16 vCPUs (AMD EPYC).", "Together these used 12 vCPU-hours."]}}